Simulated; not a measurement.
{"formula": "Nb6NiIr", "space_group": "Pm-3", "property": "optical response and colour of a metal", "method": {"name": "r²SCAN", "program": "dft", "known_error": "In our tests on 21 metals, its reflectance near 633 nm missed the measured one by 4 percentage points in the median, but by 19 to 28 in copper, TiN and AuAl₂, and in an earlier test by 38 in VN."}, "notes": ["The spectrum is that of independent particles, without local fields or spin–orbit coupling. The free electrons' damping isn't calculated, but taken as 0.1 eV. The transitions between bands are smeared by 0.1 eV, and their lifetimes, which would smooth peaks and dips, are left out.", "A reflectance is a flat surface's at normal incidence, and the colour is that of its mirror reflection in daylight. They and ε are means over polarisations. The film is free-standing and has that mean ε, and the sunlight is AM1.5G. The sphere is far smaller than the wavelength, and a value for a range is a mean over photon energy.", "The lowest plasmon is taken as the first energy at which ε₁ rises through zero with an ε₂ under 2, or under 5 if that zero is sharp. The strongest peak of energy loss can lie far higher. Over 8 eV ε₁ often grazes zero, so the plasmon can be many eV wide, and another zero could have counted. Its energy hasn't been tested against measurement."], "structure": {"cell": {"a": 5.111}, "sites": [["Nb", "6f", 0.2498, 0, 0.5], ["Ni", "1a", 0, 0, 0], ["Ir", "1b", 0.5, 0.5, 0.5]], "relaxed_in": "r²SCAN", "starting_structure": "a calculated one, made by putting other elements into a structure from the Materials Project or the Crystallography Open Database and relaxing it with the learned potential PET-OMat"}, "values": {"unscreened_plasma_energy_of_free_electrons_eV": 2.9, "lowest_plasmon_eV": 15.98, "interband_onset_eV": null, "reflectance_percent": {"450 nm": 65, "550 nm": 66, "633 nm": 66, "650 nm": 66}, "permittivity_at_633_nm": {"ε1": -6.4, "ε2": 38}, "interband_ε2": {"0.5 eV": 127, "0.75 eV": 78, "1 eV": 71, "1.25 eV": 60, "1.5 eV": 49, "2 eV": 37, "3 eV": 19, "5 eV": 12}, "plasmonic_quality_−ε1/ε2_at_633_nm": 0.17, "colour_CIELAB": {"L*": 85, "a*": 0, "b*": 0, "C*": 0}, "sunlight_absorbed_by_an_opaque_piece_percent": 32, "daylight_through_a_10_nm_film_percent": 11, "absorption_of_a_small_sphere_in_water_um2_per_um3": {"400 to 700 nm": 9.0, "700 to 1350 nm": 2.7}, "mean_interband_ε2_from_800_to_2500_nm": 72}, "ground_state": {"method": "r²SCAN", "program": "dft", "energy_above_hull_meV_per_atom": 30, "magnetic_order": "none"}, "notes_on_the_results": {"notes": ["The mean ε₁ first rises through zero at 0.71 eV, but with an ε₂ of 83 that is too damped to count as a plasmon. The lowest zero that is sharp, or has little loss, is the plasmon at 15.98 eV.", "Up to 8 eV, the mean ε₂ of the transitions between bands has a local peak of 13 at 4.7 eV. It is already over 1 at 0.3 eV, the lowest energy that is looked at, so no onset is given. A clear window, in which it stays under 1 just above the plasmon, is looked for only where the plasmon lies under 5 eV.", "Between 0.5 and 5 eV, a small sphere of it in water absorbs with its most prominent peak at 4.20 eV, where its cross-section for each volume is 42 μm² per μm³ and ε is −2.0 + 11i. The sphere's plasmon needs ε₁ near −3.5 and a small ε₂."]}, "run_times": {"this_property": ["r²SCAN single point with independent-particle optics (8 atoms, 432 k-points, 139 bands, k·p interpolation between the k-points): 48 s on 4 vCPUs (AMD EPYC)."]}}